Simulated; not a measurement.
{"property": "migration barrier of a dopant or an impurity", "host": "In2O3", "host_structure": "bixbyite", "guest": "C", "defect": "interstitial C", "charge": 4, "unpaired_electrons": 0, "choice_of_charge": "A rough first look in r²SCAN tried the charges +4, +2, 0 and −2, and set aside 0 and −2, for which it had no lowest form that held its carriers. This one was taken as the lowest of the rest over part of the gap. It needn't be the stable one at a given Fermi level.", "definition": "The highest point of the lowest path that was found on which the guest can travel without end in at least one direction, counted from the defect's lowest form (a form is a relaxed local minimum), at a fixed charge and spin. As for diffusion in equilibrium, the path needn't pass through that form, though a guest that starts there has to get out of it first. The guest may take a host atom's site while that atom stays beside it (within 3.3 Å for the lowest form, unless the path has a lower one, and about 4.7 Å on the way, or 0.3 Å more in the larger cell). It leaves out the energy to form the defect, and any trapping at others.", "method": "Plane-wave PAW DFT in our DFT code, on the host's r²SCAN lattice, with the supercell fixed and all atoms free. Forms were relaxed from many starts and joined by climbing-image elastic bands, in r²SCAN at 420 eV, in 80 sites with one mean-value k-point. The search then went on from its low forms and hops in 320 sites with one mean-value k-point. In all it took 118 relaxations and 87 bands in r²SCAN. r²SCAN's barrier is from single points on the deciding structures, at 520 eV with 2×2×2 k-points. HSE06's adds to each of those the change from r²SCAN to HSE06 in the 80-site cell, where both relaxed the forms and the bands. HSE06 had no search of its own. The barrier has no spin polarisation. Single points at 420 eV, with the searches' k-points, then tested the lowest form and the highest saddle against r²SCAN's triplet and, if that lay under 2.5 eV above, against a start with opposite spins. Warnings about magnetism can come from those. A charged cell has a uniform background, and no correction, which would nearly cancel in a barrier. There is no zero-point, thermal, spin–orbit or added dispersion term.", "known_errors": "Against measured barriers of interstitials, r²SCAN missed 13 in covalent semiconductors, mostly silicon, by 0.11 eV on average (at worst 0.75 too low); 5 of H, Li and He in TiO₂, SnO₂ and In₂O₃ by 0.42 eV on average (at worst 1.15 too low); and 10 loosely measured ones, most in nitrides, by 0.43 eV on average (at worst 1.15 too low). HSE06 did about as well. None was of a halogen or in HfO₂, ZrO₂ or Al₂O₃, and a measured barrier can include trapping or be along a harder direction. The search can miss a lower form or path. A second one, with other random starts and twice the effort, moved 3 of 97 barriers by over 0.1 eV. VASP, on the same structures, came within 0.02 eV of 18 r²SCAN barriers of closed-shell defects in hosts with a gap, on average, and 0.11 at worst.", "migration_barrier_eV": {"r2SCAN": 1.75, "HSE06": 1.8}, "r2SCAN_barrier_is_for_travel": "in all three dimensions", "directions": {"about": "These are r²SCAN's as relaxed, and those by extent count from form A. Directions and planes are in the conventional cell, and stand for their equivalents, which together may span more dimensions than one path does. All but the lowest had a lighter search, and so are upper bounds.", "r2SCAN_barriers_by_extent_of_travel_eV": {"in all three dimensions": 1.75}}, "path": {"about": "Structures and energies here are r²SCAN's as relaxed, before the final single points, and energies count from form A. A letter stands for all of a form's copies by symmetry, and a hop may be taken either way. Up to five of the lowest forms are listed, with those on the path. Other atoms than those named may lie well off their sites.", "forms": {"A": {"r2SCAN_energy_eV": 0.0, "is": "C between the sites. Nearest to the guest are 3 O at 1.28 to 1.29 Å."}, "B": {"r2SCAN_energy_eV": 0.18, "is": "C between the sites. Nearest to the guest are 4 O at 1.38 to 1.42 Å."}, "C": {"r2SCAN_energy_eV": 0.47, "is": "C between the sites, with a displaced In atom 2.8 Å from it. Nearest to the guest are 3 O at 1.29 Å."}, "D": {"r2SCAN_energy_eV": 0.98, "is": "C between the sites, with a displaced In atom 2.6 Å from it. Nearest to the guest are 3 O at 1.28 to 1.30 Å."}, "E": {"r2SCAN_energy_eV": 1.26, "is": "C between the sites. Nearest to the guest are 4 O at 1.37 to 1.42 Å."}, "F": {"r2SCAN_energy_eV": 1.28, "is": "C between the sites. Nearest to the guest are 3 O at 1.28 to 1.30 Å."}, "G": {"r2SCAN_energy_eV": 1.39, "is": "C between the sites. Nearest to the guest are 4 O at 1.37 to 1.43 Å."}}, "hops": [{"hop": 1, "between": ["B", "A"], "largest_moves": "O by 0.9 Å and C by 0.6 Å", "r2SCAN_energies_along_it_eV": [0.18, 0.59, 0.39, 0.11, 0.0]}, {"hop": 2, "between": ["A", "E"], "largest_moves": "O by 1.5 Å and C by 0.4 Å", "r2SCAN_energies_along_it_eV": [0.0, 0.15, 0.9, 1.62, 1.26]}, {"hop": 3, "between": ["E", "F"], "largest_moves": "C by 0.6 Å", "r2SCAN_energies_along_it_eV": [1.26, 1.34, 1.58, 1.36, 1.28]}, {"hop": 4, "between": ["F", "G"], "largest_moves": "C by 0.8 Å", "r2SCAN_energies_along_it_eV": [1.28, 1.39, 1.67, 1.47, 1.39]}, {"hop": 5, "between": ["G", "A"], "largest_moves": "O by 1.1 Å and C by 0.8 Å", "r2SCAN_energies_along_it_eV": [1.39, 1.75, 0.82, 0.16, 0.0], "is_the_highest": true}], "a_sequence_of_hops_that_repeats": [1, 1, 2, 3, 4, 5], "at_the_highest_saddle": "Nearest to the guest are 3 O at 1.32 to 1.34 Å and 1 O at 1.87 Å."}, "r2SCAN_as_relaxed_by_sites_in_the_supercell_eV": {"80": 1.97, "320": 1.75, "80, for the larger cell's form and saddle": 1.95}, "structures": {"about": "The cells are the host's r²SCAN ones. The atoms are those within 4.5 Å of the guest, in Å from it, as r²SCAN relaxed them. The saddle needn't lie beside the lowest form.", "space_group": "Ia-3 (206)", "conventional_cell_ang": [[10.157, 0.0, 0.0], [0.0, 10.157, 0.0], [0.0, 0.0, 10.157]], "supercell_ang": [[-10.157, 10.157, 10.157], [10.157, -10.157, 10.157], [10.157, 10.157, -10.157]], "lowest_form": ["C 0.00 0.00 0.00", "O 0.62 -0.96 0.57", "O -1.05 0.51 0.52", "O 0.46 0.51 -1.09", "In -0.40 2.56 -0.43", "In 2.46 -0.87 -0.83", "In -0.56 -0.96 2.52", "O -1.74 -1.74 -1.58", "O -1.72 -2.15 1.18", "O 1.04 -2.14 -1.84", "In -0.45 -3.04 -0.43", "In -3.05 -0.90 -0.12", "In -0.37 -0.90 -3.04", "O 0.94 2.89 1.18", "O 0.90 0.57 3.11", "O 3.28 0.11 0.79", "In 2.48 1.73 2.15", "O 1.13 3.30 -1.65", "O -1.87 3.32 0.84", "O 3.32 0.67 -1.99", "In -2.66 1.87 2.24", "O -1.70 2.94 -2.02", "O -1.89 0.27 3.48", "In 1.94 1.86 -3.05", "O -3.94 0.62 1.14", "O 0.68 -2.23 3.54", "O -1.67 0.62 -3.85", "O 1.08 0.20 -4.12", "O -4.02 0.18 -1.61", "O 0.69 -4.28 0.79"], "highest_saddle": ["C 0.00 0.00 0.00", "O -0.68 -0.93 0.65", "O 1.28 0.08 0.37", "O -0.35 0.07 -1.29", "O -0.44 1.74 0.52", "In 1.15 2.01 -0.96", "In -2.43 -0.94 -0.61", "In 0.88 -1.37 2.18", "O 2.26 0.61 -2.05", "O -0.08 0.19 3.15", "In -1.72 1.46 2.23", "O -3.03 0.64 0.72", "In 3.01 -1.01 -0.69", "O 2.09 -2.47 0.78", "In 0.90 -0.68 -3.25", "O 1.76 -2.19 -2.01", "O -0.25 2.98 -2.12", "In -1.82 1.64 -2.87", "O 2.25 3.02 0.43", "In 0.93 -3.64 -0.64", "O -3.29 0.27 -2.10", "O -3.26 -2.22 0.86", "O -0.63 -2.58 3.07", "O -0.59 0.57 -4.18", "O -2.86 -2.55 -1.92", "In 3.54 1.74 1.70", "In 0.86 3.74 1.98", "O 4.32 0.20 0.41", "In -1.84 -3.62 1.69", "O -0.54 2.94 3.36"]}, "warnings_in_any_run_including_those_set_aside": {"cutoff_below_recommended": "The cutoff of 420 eV is below the recommended 500 eV.", "lost_moment": "An atom or the cell lost its initial magnetic moment.", "neb_end_point": "The last end point is at least 1.519 eV higher than another geometry on the same side of the energy maximum, so the barrier from this end point is underestimated."}, "run_times": ["a first look at one charge, with several r²SCAN relaxations side by side, in our DFT code (81 atoms): 266 s on 16 vCPUs (AMD EPYC).", "a stretch of the search, which is many r²SCAN relaxations and elastic bands, in our DFT code, 2 runs (81 atoms): 922 to 5,020 s each on 16 vCPUs (AMD EPYC).", "r²SCAN single point, in our DFT code, 2 runs (81 atoms): 18 to 22 s each on 16 vCPUs (AMD EPYC).", "a stretch of the search, which is many r²SCAN relaxations and elastic bands, in our DFT code, 2 runs (321 atoms): 2,100 to 6,493 s each on 32 vCPUs (AMD EPYC).", "r²SCAN single point, at the higher cutoff and on the finer mesh, in our DFT code, 5 runs (321 atoms): 486 to 692 s each on 16 vCPUs (AMD EPYC).", "relaxations in r²SCAN and then in HSE06, in our DFT code, 2 runs (81 atoms): 67 to 76 s each on 16 vCPUs (AMD EPYC).", "elastic bands in r²SCAN and then in HSE06, with their ends' relaxations, in our DFT code, 3 runs (81 atoms): 220 to 282 s each on 16 vCPUs (AMD EPYC).", "HSE06 single point, in our DFT code (81 atoms): 56 s on 16 vCPUs (AMD EPYC).", "r²SCAN single points that test a closed shell against spin-polarised states, in our DFT code (321 atoms): 615 s on 32 vCPUs (AMD EPYC).", "r²SCAN and HSE06 single points that test a closed shell against spin-polarised states, in our DFT code, 2 runs (81 atoms): 196 to 376 s each on 16 vCPUs (AMD EPYC)."]}